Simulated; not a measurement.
{"formula": "LuBiO3", "space_group": "R3c", "property": "vacancy", "of": {"defect": "Bi vacancy", "charge": 0}, "method": {"name": "r²SCAN supercell, relaxed in a fixed cell", "program": "dft", "known_error": "In 25 pure metals the vacancy's energy was 0.3 eV from the measured one on average and up to 1.1 eV off, and five vacancies other than O's in compounds with a gap were 0.2 to 1.1 eV too low; no alloy or metallic compound was checked, and of magnetic compounds only two oxides, whose O vacancies were 0.3 and 0.9 eV too high."}, "notes": ["Only the neutral defect was calculated, though in a crystal with a gap a charged one may cost less.", "The values leave out spin–orbit coupling.", "The remaining notes are on the crystal's structure and ground state.", "With spin–orbit coupling a gap in r²SCAN is usually too narrow, so it needn't be nearer the real one than the gap without."], "caution": "The crystal's structure or ground state is in some doubt; see the notes after the results.", "values": {"formation_energy_with_its_atom_put_in_its_element_eV": null, "element_as": null, "change_of_net_moment_muB": null}, "structure": {"cell": {"a": 5.955, "c": 14.895}, "sites": [["Lu", "6a", 0, 0, 0], ["Bi", "6a", 0, 0, 0.2121], ["O", "18b", 0.0369, 0.4258, 0.2755]], "relaxed_in": "r²SCAN", "starting_structure": "a calculated one from the Materials Project"}, "ground_state": {"method": "r²SCAN", "program": "dft", "energy_above_hull_meV_per_atom": 42, "magnetic_order": "none"}, "notes_on_the_results": {"notes": ["Its energy isn't settled. Of the 27 atoms over 5.1 Å away, it moves 1 by more than the 0.5 Å that is allowed. The largest such move is O's 0.54 Å, so the supercell may be too small for it, or the crystal unstable. In a supercell of 60 atoms that repeats every 10.4 Å, the calculation gave 4.92 eV for the vacancy, against rhombohedral Bi (space group R-3m). The cell's net moment changed by 1.00 μB. A lone vacancy's energy in this crystal may be very different, so nothing here counts as a value. A learned potential (PET-OMat) gave DFT its first guess. Five further starting structures for DFT had a new bond between two of the vacancy's anions, or one anion moved into the empty site. Those gave no clearly lower form.", "The remaining notes are on the crystal's structure and ground state.", "Another structure of this formula, one built by analogy in space group C2/c, lies 11 meV per atom below the crystal.", "Without spin–orbit coupling, a wide gap in r²SCAN of an oxide of Bi is typically within about 10% of the measured edge of absorption."]}, "run_times": {"this_property": ["The learned potential PET-OMat, relaxations of a supercell with a vacancy (59 atoms, 1 defect position): 48 s on 16 vCPUs (AMD EPYC).", "r²SCAN relaxation in a fixed cell, 17 runs (8 k-points): from 33 s (59 atoms, 11 steps) to 4.2 min (59 atoms, spin-polarised, 8 steps) on 16 vCPUs, summing to 30 min.", "r²SCAN single point, 18 runs (59 atoms, spin-polarised): from 19 s (8 k-points) to 3.8 min (3×3×3 k-mesh) on 16 vCPUs, summing to 21 min.", "r²SCAN single point, 2 runs (10 atoms): 12 s (48 k-points) and 17 s (162 k-points) on 4 vCPUs.", "Together these used 14 vCPU-hours.", "Its runs, timed or not, include those on the perfect crystal, but not any shared ones behind its element's energy."]}}